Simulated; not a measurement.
{"formula": "Na4Ga3Si3O12Br", "space_group": "P-43n", "property": "spin–orbit splittings at the band edges", "method": {"name": "r²SCAN with spin–orbit coupling", "program": "dft", "known_error": "In our tests on 11 semiconductors with no atom heavier than tellurium, r²SCAN's split-off energies were typically 5% under the measured ones (in Carrier and Wei, arXiv:cond-mat/0403409), while its gaps are usually too narrow, and its spin splittings have had only one test against measurement (Sakano et al., arXiv:1205.3005)."}, "notes": ["The bands, and so the gap, were made self-consistent with spin–orbit coupling, with no atom moved.", "The remaining notes are on the crystal's structure and ground state.", "The gap in r²SCAN is typically 20 to 30% too narrow, by our tests."], "structure": {"cell": {"a": 9.001}, "sites": [["Na", "8e", 0.181, 0.181, 0.181], ["Ga", "6c", 0.25, 0.5, 0], ["Si", "6d", 0.25, 0, 0.5], ["O", "24i", 0.0696, 0.365, 0.6518], ["Br", "2a", 0, 0, 0]], "relaxed_in": "r²SCAN", "starting_structure": "a calculated one from the Materials Project"}, "values": {"r²SCAN_gap_without_the_coupling_eV": 4.81, "r²SCAN_gap_with_the_coupling_eV": 4.71, "valence_top_at": "Γ", "conduction_bottom_at": "Γ", "valence_spin_splitting_meV": 0, "conduction_spin_splitting_meV": 0, "conduction_spin_splitting_coefficient_α_eV_Å": "under 0.05"}, "ground_state": {"method": "r²SCAN", "program": "dft", "energy_above_hull_meV_per_atom": 0, "magnetic_order": "none"}, "notes_on_the_results": {"notes": ["Without the coupling, the valence edge at Γ is a threefold level. With it, the second pair of levels there lies under 1 meV lower than the first, and the third 62 meV lower. The closest fit to one threefold level has a split-off energy of 62 meV. That doesn't count as a value, since without the coupling another level lies only 65 meV beyond it, and may be among those pairs.", "Without the coupling, the conduction edge isn't a threefold level that lies clear of the other bands, so it gets no split-off energy.", "Spins at the valence edge: the band's two branches lie within 1 meV of each other. At Γ the level is fourfold, or nearly, so no one linear coefficient describes it.", "Spins at the conduction edge: the band's two branches lie within 1 meV of each other. Near Γ they have no splitting that is linear in k, or one with a coefficient under 0.05 eV Å."]}, "run_times": {"this_property": ["r²SCAN+SOC single point with band energies (46 atoms, 3×3×3 k-mesh, with a search for the band edges over many further k-points): 2.6 min on 16 vCPUs (AMD EPYC)."]}}